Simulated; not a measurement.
{"formula": "Ca2MnPuO6", "space_group": "R-3", "property": "effective masses", "method": {"name": "r²SCAN+U without spin–orbit coupling or phonons, as the bare bands' conductivity masses, averaged over each edge's carriers at 300 K", "program": "The DFT code and BoltzTraP2 26.3.1", "known_error": "We have no test on magnets or on f bands, whose masses depend strongly on the functional and the U."}, "notes": ["A carrier's mass is the harmonic mean over directions.", "The distance to the next band is the least at one k-point, among the states within 0.1 eV of the edge.", "A density-of-states mass is that of one band with both spins which would hold as many carriers.", "The moments are held in their order, which a real crystal may have lost at 300 K. Another order, even of nearly the same energy, can halve or double a heavy mass.", "These masses can depend strongly on the U, and with the same U two codes differed by a quarter in one of our tests. Real carriers in such a crystal may hop as small polarons, which are left out.", "In reality an actinide's 5f bands are much changed by spin–orbit coupling and by correlation, which are left out, so the figures for any edge that is made of them are only a rough guide.", "Coordinates of k are in the reciprocal axes of the conventional cell.", "The remaining notes are on the crystal's structure and ground state.", "A partly filled 5f shell has several states in r²SCAN, and a calculation can end in one that is up to 0.1 eV per atom above the lowest, with another gap and another ranking of the magnetic orders.", "r²SCAN puts the filled 5f levels of plutonium too high and the empty ones too low, so the real gap may be much wider than r²SCAN's, as it was by 1.5 to 2 eV in our tests of three dioxides.", "With spin–orbit coupling a gap in r²SCAN+U is usually too narrow, so it needn't be nearer the real one than the gap without.", "r²SCAN+U can choose the wrong magnetic order, or give one to a crystal that really has none."], "caution": "Some of these results are doubtful; see the notes after them.", "values": {"electron_mass_mₑ": 1.7, "electron_masses_by_direction_mₑ": {"in the ab plane": 1.7, "along c": 1.6}, "electron_density_of_states_mass_mₑ": 4.7, "effective_density_of_conduction_states_at_300_K_per_cm3": 2.6e+20, "conduction_bottom_at": "zone-boundary point k = (0, 0.5, 1)", "distance_to_the_next_conduction_band_of_its_spin_eV": 0.0, "distance_to_the_conduction_bottom_of_the_other_spin_eV": 1.13, "hole_mass_mₑ": 1.3, "hole_masses_by_direction_mₑ": {"in the ab plane": 1.1, "along c": 1.8}, "hole_density_of_states_mass_mₑ": 3.6, "effective_density_of_valence_states_at_300_K_per_cm3": 1.7e+20, "valence_top_at": "zone-boundary point k = (0, 0.5, 1)", "distance_to_the_next_valence_band_of_its_spin_eV": 0.09, "distance_to_the_valence_top_of_the_other_spin_eV": 1.84}, "structure": {"cell": {"a": 5.686, "c": 13.505}, "sites": [["Ca", "6c", 0, 0, 0.2332], ["Mn", "3a", 0, 0, 0], ["Pu", "3b", 0, 0, 0.5], ["O", "18f", 0.0309, 0.4233, 0.7495]], "relaxed_in": "r²SCAN+U (U = 1.7 eV on Mn)", "starting_structure": "a calculated one from the Alexandria database"}, "ground_state": {"method": "r²SCAN+U", "program": "dft", "energy_above_hull_meV_per_atom": 91, "magnetic_order": "ferromagnetic"}, "notes_on_the_results": {"notes": ["The gap of these bands, 0.79 eV, is well under HSE06's, 2.37, so their edges may be other states than the real ones, or have other shapes.", "The remaining notes are on the crystal's structure and ground state.", "The ground state's moments on plutonium are the spins alone, without the orbital moments that spin–orbit coupling brings. The real moments on plutonium, and their order, may be quite different, or they may vanish."]}, "run_times": {"this_property": ["r²SCAN+U single point with band energies, 6 runs (10 atoms, 8×8×8 k-mesh, spin-polarised): from 29 s (bands at 269 k-points) to 81 s (bands at 320 k-points) on 16 vCPUs, summing to 5.3 min.", "BoltzTraP2, band interpolation and Boltzmann transport (10 atoms, 5 bands, 601 irreducible k-points): 8 s on 4 vCPUs (Intel Xeon).", "Together these used 85 vCPU-minutes."]}}